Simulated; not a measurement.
{"reaction": "[Co(C₂O₄)(H₂O)₄]⁺ + C₂O₄²⁻ ⇌ [Co(C₂O₄)₂(H₂O)₂]⁻ + 2 H₂O", "what": "Binding of C₂O₄²⁻, to give Co(III) with 2 × oxalate, at a net charge of −1", "ligand": {"name": "oxalate", "as_a_neutral_molecule": "C₂H₂O₄", "SMILES_without_its_movable_protons,_and_with_its_donors_numbered": "[O-:1]C(=[O:2])C([O-:3])=[O:4]"}, "about": "An equilibrium in water at 25 °C and infinite dilution, of the sort that decides what wet etches, cleans and polishes dissolve and keep in solution. A complex here has one central atom, and is given in its lowest form found, with whatever number of bound waters that has. Ions and ligands are crossed to fill series, so many of these species would really precipitate, polymerise or react further, or form too slowly to be seen, and none of that is considered.", "series": ["Binding of C₂O₄²⁻, to give M(III) with 2 × oxalate, at a net charge of −1", "Binding of L, with a charge of −2, to give Co(III) with 2 × L, at a net charge of −1", "Binding of C₂O₄²⁻, to give Co(III) with n × oxalate, at a net charge of +3 − 2n"], "method": {"solvent": "There are two models of the water, both inside a continuum. The fuller one gives each solute 12 explicit outer waters, beyond any that are bound to its centre. The other has no outer waters. The continuum has no hydrogen bonds, and hydrates small or highly charged ions too weakly, so without outer waters a reaction that neutralises charge is often too favourable by many powers of ten.", "structures": "The learned potential OrbMol-v2, with a cheap continuum and corrections from DFT, searched the number of bound waters, the donors, the protons' places, the shape and the conformation. The lowest forms were then relaxed in B3LYP-D4 by PySCF, in C-PCM water with SMD's radii, with def2-SVP on H to F, def2-TZVP on heavier atoms (less the main groups' f functions), and diffuse functions on N, chalcogens and halogens. They were ranked by their free energy in ωB97M-V, the main method, less 8 kJ/mol for each bound water, which is our estimate of its gain from outer waters. The lowest was given outer waters, as were any close second and any likely form with one or two more bound waters, which may last only among outer ones. The lowest of those was then taken, by that method and the potential's vibrations, or by DFT's own where those were in doubt. It's used in every method. The model with no outer waters uses the form from which that cluster was begun, which needn't be its own lowest. Except under its clusters, a species is described below as it is with no outer waters.", "outer_waters": "The learned potential searched about 250 arrangements of the outer waters on that form, and B3LYP-D4 relaxed the whole of the likeliest cluster in which the solute keeps its protons and ligands. Its vibrations are from one-sided differences of DFT's forces, less the potential's estimate of their anharmonic error. A solute X has the chemical potential of X(H₂O)₁₂, less that of (H₂O)₁₂ at a twelfth of the liquid's concentration. One minimum so stands for the liquid's many arrangements. Bound waters may come off as it relaxes, which leaves more than 12 outer ones, and those further ones are subtracted at water's own chemical potential. The solute's conformation isn't searched again among the waters, so it may keep an inner hydrogen bond that they would really open. A free ligand, or an ion with only water's ligands, usually has the mean of two or three independent searches. Any CCSD(T) value with outer waters is ωB97M-V's, plus what CCSD(T) changes in the reaction without them, in which each proton is for this counted as H₃O⁺ less H₂O. There is none if a species has another form among the waters.", "free_energies": "All methods share the terms for nuclear motion: a rigid rotor with B3LYP-D4's unscaled harmonic vibrations, from differences of its forces, with Grimme's free-rotor entropy for modes under about 100 cm⁻¹. Small imaginary wavenumbers, which waters' nearly free turns often give, count as real. The terms include the spin's multiplicity and the symmetry number, which for a complex and its clusters is that of its donors on the nearest ideal polyhedron, halved if it's chiral and its ligand isn't. A linear complex has the whole molecule's, if that is larger. Other forms, conformers and orbital degeneracy aren't counted. Solutes are at 1 mol/L, and water is the pure liquid.", "stand_ins": "So it searched again, with a closed-shell element standing in for the centre, for the forms of [Co(C₂O₄)(H₂O)₄]⁺, and for the forms and outer waters of [Co(C₂O₄)₂(H₂O)₂]⁻. DFT relaxed both results with the real element, and the second was taken if it was clearly lower or a new form.", "energies": "Final energies are single points by PySCF, in the def2-TZVPD basis with density fitting, in SMD's continuum of water at 25 °C, with SMD18's radii for Br and I and at least 2 Å for each metal. Elements past Kr have def2's scalar-relativistic core potentials, and there is no other relativity, no spin–orbit coupling and no counterpoise correction. The second continuum is C-PCM, with 1.2 times the van der Waals radii (1.32 Å for H, and at least 2.4 Å for metals) and no surface tensions. The values in a vacuum are on the same structures. There most ions with two or more negative charges don't bind their last electrons, which only the basis holds in. CCSD(T) is a composite estimate of its basis limit in a vacuum, with ωB97M-V's solvation energy added: Hartree–Fock in quadruple zeta, MP2's correlation extrapolated from triple and quadruple zeta (both by PySCF), and Psi4's DLPNO-CCSD(T) less its local MP2 in triple zeta, with its normal cut-offs, but for a tight one on pairs and looser ones on triples. The bases are jun-cc-pV(n+d)Z for H, B to F and Al to Cl, cc-pwCVnZ for the d block, and aug-cc-pwCVnZ less its highest diffuse shell for the heavier p block, with core potentials from Cu on. The d block's outer cores and the heavier p block's d shells are correlated, and other cores are frozen. On 14 small reactions of ours, the local approximation was 0.014 eV (0.6% of their mean size) from canonical CCSD(T) on average, and at most 0.04 eV (3%), and bound every complex a little too weakly.", "water": "With outer waters, a water molecule's chemical potential is the step from (H₂O)₁₂ to (H₂O)₁₃, by the means of about 16 searches of each. Without them, it's that of one molecule in the continuum, at 55.34 mol/L.", "properties": "Charges, spins and Wiberg's bond orders are of ωB97M-V's orbitals in SMD, in intrinsic atomic orbitals that are built on the free atoms' Hartree–Fock orbitals. The frontier levels are that calculation's too, where the lowest empty one is often a diffuse state, and the dipole is about the centre of mass.", "tests": "Of 464 species that were searched again with twice the starts, 13 came out over 14 kJ/mol lower with outer waters, which is 2.5 powers of ten in a constant, and 13 as much higher. The largest fall was 25 kJ/mol. Of 925 searches of outer waters on ions that had several, 1 ended over 25 kJ/mol above their middle one, or the lower of two. Such a stray is left out, but wouldn't be noticed in a complex with a ligand, which nearly always has only one. In 189 reactions with no outer waters, ωB97M-V/def2-QZVPPD was 2.9 kJ/mol from the main method on average (4.2% of their free energies' mean size). In 189 reactions with no outer waters, ωB97M-V by Psi4 was 0.9 kJ/mol from the main method on average (1.3% of their free energies' mean size).", "runs": "The runs below include those on rival forms, whose warnings needn't apply to the forms that are used."}, "doubts": ["Some of these results are doubtful; see the notes after them."], "results": [{"model": "with 12 outer waters", "equation": "[Co(C₂O₄)(H₂O)₄]⁺ + C₂O₄²⁻ ⇌ [Co(C₂O₄)₂(H₂O)₂]⁻ + 2 H₂O", "known_error": "Against 553 binding constants that were measured, or follow from measured constants, ωB97M-V's values with 12 outer waters were 2.5 powers of ten off on average (50% of their mean size), with a mean error of +1.8. The other methods' average misses were: PBE0-D3(BJ) 3.3, r²SCAN-D4 2.9, CCSD(T) 2.5 (on 131). Between like-charged cases that differ only in the ion or the ligand, the 2741 changes were off by 67% of their measured mean size, and 92% of the 1754 of a power of ten or more had the right sign. Within one oxidation state, the 2708 changes were off by 67% of their measured mean size, and 92% of the 1736 of a power of ten or more had the right sign. The check of ωB97M-V, whose marks were 2 powers of ten, 50% and 85%, was missed. For the 172 with a ligand that we class, like this one, as binding by two donors, the mean error was +2.3, with a standard deviation of 1.8. For the 7 with this case's charges, the mean error was +0.3, with a standard deviation of 2.8. For the 2 with this ion, the mean error was +4.0. For the 9 with this ligand, the mean error was +1.9, with a standard deviation of 1.5.", "scatter": "Independent searches of one solute's outer waters scatter by about 6 kJ/mol, which here is a standard deviation of about 1.5 in the value.", "log₁₀ K of binding": {"ωB97M-V": 11.6, "PBE0-D3(BJ)": 14.2, "r²SCAN-D4": 13.2, "CCSD(T)": 10.3}, "agreement": "The 4 methods agree in sign, and span 3.9, or 34% of ωB97M-V's value. They share the structures and the model of the water, whose errors aren't in that spread."}, {"model": "with no outer waters", "equation": "[Co(C₂O₄)(H₂O)₄]⁺ + C₂O₄²⁻ ⇌ [Co(C₂O₄)₂(H₂O)₂]⁻ + 2 H₂O", "known_error": "Against 553 binding constants that were measured, or follow from measured constants, ωB97M-V's values with no outer waters were 9.3 powers of ten off on average (185% of their mean size), with a mean error of +9.3. The other methods' average misses were: PBE0-D3(BJ) 10.0, r²SCAN-D4 10.1, LC-ωPBE-D3(BJ) 10.4, CCSD(T) 9.1 (on 188). Between like-charged cases that differ only in the ion or the ligand, the 2741 changes were off by 121% of their measured mean size, and 93% of the 1754 of a power of ten or more had the right sign. Within one oxidation state, the 2708 changes were off by 120% of their measured mean size, and 93% of the 1736 of a power of ten or more had the right sign. The check of ωB97M-V, whose marks were 2 powers of ten, 50% and 85%, was missed. For the 172 with a ligand that we class, like this one, as binding by two donors, the mean error was +9.8, with a standard deviation of 4.6. For the 7 with this case's charges, the mean error was +9.1, with a standard deviation of 3.3. For the 2 with this ion, the mean error was +27.5. For the 9 with this ligand, the mean error was +8.8, with a standard deviation of 1.9.", "log₁₀ K of binding": {"ωB97M-V": 23.1, "PBE0-D3(BJ)": 23.2, "r²SCAN-D4": 24.2, "LC-ωPBE-D3(BJ)": 23.6, "CCSD(T)": 21.8}, "agreement": "The 5 methods agree in sign, and span 2.4, or 10% of ωB97M-V's value. They share the structures and the model of the water, whose errors aren't in that spread.", "in_another_continuum": {"ωB97M-V in C-PCM": 32.3}}], "free_energy's_parts_kJ_per_mol": {"ωB97M-V energy in a vacuum": -1149.0, "ωB97M-V SMD solvation": 1034.0, "B3LYP-D4 nuclear motion, with spin and symmetry": -16.6, "total with no outer waters": -131.6, "ωB97M-V change to the model with outer waters": 65.6, "total with 12 outer waters": -66.0}, "species": [{"species": "[Co(C₂O₄)(H₂O)₄]⁺", "spin": "singlet", "spins_tried": ["singlet", "quintet"], "coordination_number": 6, "shape": "octahedral", "opposite_each_other": ["H₂O and H₂O", "H₂O and carboxyl O of C₂O₄", "H₂O and carboxyl O of C₂O₄"], "bonds_to_the_centre": [{"donor": "carboxyl O of C₂O₄", "B3LYP-D4_lengths_Å": [1.867, 1.867], "ωB97M-V_bond_orders": [0.47, 0.47]}, {"donor": "H₂O", "B3LYP-D4_lengths_Å": [1.927, 1.928, 1.947, 1.947], "ωB97M-V_bond_orders": [0.34, 0.34, 0.29, 0.29]}], "ωB97M-V_charges_e": {"Co": 1.48, "C₂O₄": -1.31, "H₂O, on average": 0.21}, "most_positive_proton": {"on": "O", "ωB97M-V_charge_e": 0.453, "B3LYP-D4_bond_length_Å": 0.975}, "ωB97M-V_levels_eV": {"highest filled": -10.36, "lowest empty": -0.834}, "ωB97M-V_dipole_D": 26.22, "ωB97M-V_SMD_solvation_energy_kJ_per_mol": -526.1, "CCSD_T1_diagnostic": 0.0317, "B3LYP-D4_zero_point_energy_kJ_per_mol": 345.6, "symmetry_number": 2, "searched": {"relaxations by the learned potential": 1100, "constitutions ranked by DFT": 62, "forms that DFT began to relax": 30}, "other_forms": [{"form": "[Co(C₂HO₄)(OH)(H₂O)₃]⁺", "spin": "quintet", "shape": "octahedral", "donors": {"carboxyl O of C₂HO₄": 2, "H₂O": 3, "OH": 1}, "the_ligands'_movable_protons_are_on": {"carboxyl O": 1}, "free_energy_above_it_with_no_outer_waters_kJ_per_mol": {"ωB97M-V": 51.3, "PBE0-D3(BJ)": 15.6, "r²SCAN-D4": 46.0, "LC-ωPBE-D3(BJ)": 47.8}}], "its_clusters_with_outer_waters": [{"hydrogen_bonds_given_to_the_outer_waters": 8, "hydrogen_bonds_taken_from_them": 3, "ωB97M-V_charge_on_them_e": 0.59, "B3LYP-D4_bonds_to_the_centre_Å": {"carboxyl O of C₂O₄": [1.876, 1.906], "H₂O": [1.92, 1.931, 1.933, 1.937]}, "ωB97M-V_chemical_potential_less_that_with_no_outer_waters_kJ_per_mol": -61.4}]}, {"species": "C₂O₄²⁻", "spin": "singlet", "ωB97M-V_most_negative_donor's_charge_e": -0.78, "ωB97M-V_levels_eV": {"highest filled": -8.676, "lowest empty": 1.176}, "ωB97M-V_dipole_D": 0.0, "ωB97M-V_SMD_solvation_energy_kJ_per_mol": -932.7, "CCSD_T1_diagnostic": 0.0196, "B3LYP-D4_zero_point_energy_kJ_per_mol": 61.3, "symmetry_number": 4, "searched": {"relaxations by the learned potential": 176, "constitutions ranked by DFT": 1, "forms that DFT began to relax": 2}, "its_clusters_with_outer_waters": [{"hydrogen_bonds_given_to_the_outer_waters": 0, "hydrogen_bonds_taken_from_them": 8, "ωB97M-V_charge_on_them_e": -0.58, "ωB97M-V_chemical_potential_less_that_with_no_outer_waters_kJ_per_mol": -24.8}, {"hydrogen_bonds_given_to_the_outer_waters": 0, "hydrogen_bonds_taken_from_them": 8, "ωB97M-V_charge_on_them_e": -0.53, "ωB97M-V_chemical_potential_less_that_with_no_outer_waters_kJ_per_mol": -19.6}, {"hydrogen_bonds_given_to_the_outer_waters": 0, "hydrogen_bonds_taken_from_them": 8, "ωB97M-V_charge_on_them_e": -0.59, "ωB97M-V_chemical_potential_less_that_with_no_outer_waters_kJ_per_mol": -25.5}]}, {"species": "[Co(C₂O₄)₂(H₂O)₂]⁻", "spin": "singlet", "spins_tried": ["singlet", "quintet"], "coordination_number": 6, "shape": "octahedral", "opposite_each_other": ["H₂O and carboxyl O of C₂O₄", "H₂O and carboxyl O of C₂O₄", "carboxyl O of C₂O₄ and carboxyl O of C₂O₄"], "bonds_to_the_centre": [{"donor": "carboxyl O of C₂O₄", "B3LYP-D4_lengths_Å": [1.88, 1.88, 1.895, 1.896], "ωB97M-V_bond_orders": [0.43, 0.43, 0.38, 0.38]}, {"donor": "H₂O", "B3LYP-D4_lengths_Å": [1.958, 1.963], "ωB97M-V_bond_orders": [0.28, 0.28]}], "ωB97M-V_charges_e": {"Co": 1.45, "C₂O₄, on average": -1.41, "H₂O, on average": 0.18}, "most_positive_proton": {"on": "O", "ωB97M-V_charge_e": 0.447, "B3LYP-D4_bond_length_Å": 0.974}, "ωB97M-V_levels_eV": {"highest filled": -10.094, "lowest empty": -0.147}, "ωB97M-V_dipole_D": 18.45, "ωB97M-V_SMD_solvation_energy_kJ_per_mol": -363.3, "CCSD_T1_diagnostic": 0.0272, "B3LYP-D4_zero_point_energy_kJ_per_mol": 279.2, "symmetry_number": 1.0, "searched": {"relaxations by the learned potential": 1232, "constitutions ranked by DFT": 115, "forms that DFT began to relax": 28}, "other_forms": [{"form": "[Co(C₂O₄)₂(H₂O)₂]⁻", "spin": "quintet", "shape": "octahedral", "donors": {"carboxyl O of C₂O₄": 4, "H₂O": 2}, "free_energy_above_it_with_no_outer_waters_kJ_per_mol": {"ωB97M-V": 61.8, "PBE0-D3(BJ)": 21.4, "r²SCAN-D4": 52.2, "LC-ωPBE-D3(BJ)": 62.1}}], "B3LYP-D4_harmonic_wavenumbers_cm⁻¹": "21i 48 66 72 90 108 153 182 207 227 239 254 266 306 344 346 354 375 436 453 462 476 477 568 577 601 605 628 644 764 770 800 817 848 851 911 914 1292 1299 1396 1416 1584 1589 1702 1705 1716 1736 3710 3714 3782 3786", "B3LYP-D4_atoms_Å": "Co 0.000 0.000 0.000; O -1.563 -0.731 -0.745; C -2.629 -0.481 -0.055; O -3.754 -0.870 -0.340; C -2.363 0.394 1.204; O -1.124 0.735 1.338; O -3.272 0.714 1.961; O 0.286 -1.567 0.999; C 1.028 -2.433 0.390; O 1.346 -3.525 0.844; C 1.508 -1.965 -1.015; O 1.087 -0.789 -1.337; O 2.219 -2.679 -1.713; O -0.183 1.620 -1.084; O 1.604 0.774 0.827; H -0.461 1.415 -1.995; H -0.862 2.223 -0.734; H 1.945 1.528 0.313; H 1.411 1.128 1.713", "its_clusters_with_outer_waters": [{"hydrogen_bonds_given_to_the_outer_waters": 4, "hydrogen_bonds_taken_from_them": 6, "ωB97M-V_charge_on_them_e": 0.07, "B3LYP-D4_bonds_to_the_centre_Å": {"carboxyl O of C₂O₄": [1.9, 1.9, 1.901, 1.902], "H₂O": [1.924, 1.933]}, "ωB97M-V_chemical_potential_less_that_with_no_outer_waters_kJ_per_mol": -37.2}], "the_first_cluster's_B3LYP-D4_atoms_Å": "Co 0.000 0.000 0.000; O -1.614 -0.899 -0.440; C -2.462 -0.920 0.525; O -3.577 -1.439 0.479; C -1.961 -0.214 1.814; O -0.791 0.301 1.703; O -2.662 -0.179 2.826; O 0.724 -1.657 0.589; C 1.398 -2.273 -0.317; O 1.968 -3.350 -0.157; C 1.437 -1.524 -1.679; O 0.775 -0.421 -1.683; O 2.068 -1.974 -2.633; O -0.768 1.637 -0.658; O 1.639 0.890 0.506; H -0.238 2.044 -1.407; H -0.822 2.333 0.062; H 2.112 1.352 -0.248; H 1.530 1.554 1.249; O 0.641 2.766 -2.597; H 1.554 2.504 -2.321; H 0.491 2.324 -3.446; O 4.442 -3.994 -1.220; H 3.510 -3.810 -0.965; H 4.431 -4.020 -2.189; O 2.997 1.979 -1.491; H 3.526 1.233 -1.901; H 3.636 2.667 -1.252; O 1.355 2.518 2.568; H 1.297 1.884 3.333; H 2.102 3.106 2.756; O -0.909 3.426 1.304; H -0.110 3.202 1.838; H -0.773 4.340 1.010; O 3.798 -0.557 1.635; H 3.284 -1.105 2.269; H 3.092 -0.054 1.178; O 5.366 -1.467 -0.440; H 4.799 -1.225 0.332; H 5.095 -2.381 -0.686; O -1.509 0.765 5.136; H -1.948 0.470 4.301; H -1.791 1.685 5.256; O 4.329 -0.085 -2.547; H 4.738 -0.568 -1.780; H 3.621 -0.685 -2.846; O 1.800 -1.762 3.222; H 1.512 -0.937 3.672; H 1.294 -1.783 2.385; O 1.108 0.648 4.491; H 0.157 0.692 4.782; H 1.635 0.781 5.294; O -4.333 -2.609 -1.949; H -5.196 -3.012 -1.775; H -4.069 -2.206 -1.091"}], "notes_on_the_results": {"doubts": ["[Co(C₂O₄)(H₂O)₄]⁺: CCSD's T1 diagnostic is large, at 0.032, so CCSD(T) is less sure than usual."]}, "run_times": ["a search by a learned potential (OrbMol-v2, with a cheap continuum), with single points by B3LYP-D4 in C-PCM water in PySCF, 2 runs (22 atoms): 325 to 623 s each on 16 vCPUs (AMD EPYC).", "relaxation of the likeliest forms by B3LYP-D4 in C-PCM water, in PySCF, 5 runs (19 to 22 atoms): 494 to 962 s each on 8 vCPUs (AMD EPYC, Intel Xeon).", "a search by a learned potential (OrbMol-v2, with a cheap continuum), with single points and forces by B3LYP-D4 in C-PCM water in PySCF, 4 runs (22 to 25 atoms): 373 to 2,683 s each on 16 vCPUs (AMD EPYC, Intel Xeon).", "a search by a learned potential (OrbMol-v2, with a cheap continuum and a closed-shell stand-in for the centre), with single points and forces by B3LYP-D4 in C-PCM water in PySCF, 3 runs (22 to 25 atoms): 1,361 to 2,000 s each on 16 vCPUs (AMD EPYC, Intel Xeon).", "relaxation of the likeliest forms by B3LYP-D4 in C-PCM water, in PySCF, 4 runs (19 to 22 atoms): 1,820 to 5,280 s each on 16 vCPUs (AMD EPYC, Intel Xeon).", "a search by a learned potential (OrbMol-v2, with a cheap continuum), with single points by B3LYP-D4 in C-PCM water in PySCF, 2 runs (3 to 6 atoms): 18 to 52 s each on 8 vCPUs (AMD EPYC).", "relaxation of the likeliest forms by B3LYP-D4 in C-PCM water, in PySCF, 2 runs (3 to 6 atoms): 17 to 27 s each on 4 vCPUs (AMD EPYC).", "vibrations by B3LYP-D4 in C-PCM water, in PySCF, 2 runs (3 to 6 atoms): 5 to 36 s each on 4 vCPUs (AMD EPYC).", "def2-TZVPD single points in PySCF, in four functionals in SMD water, and in ωB97M-V also in C-PCM and a vacuum, 13 runs (3 to 22 atoms): 11 to 4,554 s each on 4 vCPUs (AMD EPYC, Intel Xeon).", "vibrations by B3LYP-D4 in C-PCM water, in PySCF, 5 runs (19 atoms): 470 to 1,318 s each on 16 vCPUs (AMD EPYC, Intel Xeon).", "a search of outer waters by a learned potential (OrbMol-v2, with a cheap continuum), 5 runs (42 to 55 atoms): 415 to 1,176 s each on 32 vCPUs (AMD EPYC, Intel Xeon).", "relaxation with outer waters by B3LYP-D4 in C-PCM water, in PySCF, 6 runs (42 to 55 atoms): 591 to 2,882 s each on 16 vCPUs (AMD EPYC, Intel Xeon).", "vibrations with outer waters by B3LYP-D4 in C-PCM water, in PySCF, 9 runs (42 to 55 atoms): 1,340 to 2,744 s each on 32 vCPUs (AMD EPYC, Intel Xeon).", "def2-TZVPD single points in PySCF, in three functionals in SMD water, 2 runs (55 atoms): 1,419 to 1,435 s each on 32 vCPUs (AMD EPYC, Intel Xeon).", "def2-TZVPD single points in PySCF, in three functionals in SMD water, 3 runs (42 atoms): 539 to 714 s each on 16 vCPUs (AMD EPYC).", "def2-TZVPD single points in PySCF, in four functionals in SMD water, and in ωB97M-V also in C-PCM and a vacuum, 5 runs (19 atoms): 807 to 1,123 s each on 8 vCPUs (AMD EPYC, Intel Xeon).", "a search of outer waters by a learned potential (OrbMol-v2, with a cheap continuum), with a closed-shell stand-in for the centre (55 atoms): 1,327 s on 32 vCPUs (AMD EPYC)."]}